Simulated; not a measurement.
{"formula": "Y5Ga2", "space_group": "C2/c", "property": "orbital make-up of the electronic states", "method": {"name": "r²SCAN, with Löwdin's projections of the states", "program": "our DFT code", "known_error": "In our tests on 61 crystals, our DFT code and VASP agreed within 0.05 eV on a centre and 1 point on a share nine times in ten, but another choice of orbitals often changes a share by 10 to 60% of itself, and typically moves a centre by 0.1 eV, or by 0.3 for an early metal's d and 0.7 for a metal's p."}, "notes": ["Our DFT code projects the states on free atoms' orbitals, made orthogonal by Löwdin's method, and our own script averages over energy, so counts and shares are approximate.", "A shell's centre is the mean energy of the middle 80% of its filled states, over all its element's atoms, and its marks are the means around their 10% and 90% points. Its count includes its share of the bonds, so a formally empty shell has one too.", "Energies are from the Fermi level, and states are counted down to −17 eV. A shell may have gaps between its marks, so its centre is a mean and needn't be a level. Weight in a distant band can pull a mark far out, and the centre too.", "Densities of states are of both spins, and are converged to about 5%, except beside narrow peaks and in dips. Those at the Fermi level are averaged over about 0.1 eV, so beside a steep edge they take in its tail.", "The rest of the states lies in shells that aren't named, such as most elements' outer s, or in no orbital, as between the atoms. Most metals' empty p shells aren't projected on, so their neighbours' counts and shares take in part of that weight.", "The d shell of Y is wide enough to take in part of the neighbours' states, so its weight in the filled states and at the Fermi level can be too high.", "The remaining notes are on the crystal's structure and ground state.", "r²SCAN can give a metal moments that are too large, or that the real one lacks, and can choose the wrong order."], "values": {"filled_shells": {"Y 4d": {"electrons_per_atom": 1.9, "centre_eV": -1.23, "lower_mark_eV": -4.2, "upper_mark_eV": -0.3}, "Ga 4s": {"electrons_per_atom": 1.2, "centre_eV": -6.18, "lower_mark_eV": -6.8, "upper_mark_eV": -4.5}, "Ga 4p": {"electrons_per_atom": 2.7, "centre_eV": -1.49, "lower_mark_eV": -2.9, "upper_mark_eV": -0.6}}, "states_at_the_fermi_level_per_eV_per_atom": 0.44, "mean_states_per_eV_per_atom_in_ranges_from_the_fermi_level": {"−1.5 to 0 eV": 1.01, "−0.3 to 0 eV": 0.5, "0 to 0.3 eV": 0.73, "0 to 1.5 eV": 0.99}, "shares_at_the_fermi_level_percent": {"Y 4d": 83, "Ga 4p": 9, "the rest": 8}, "states_at_the_fermi_level_per_eV_per_atom_of_its_element": {"Y 4d": 0.51, "Ga 4s": 0.007, "Ga 4p": 0.13}}, "structure": {"cell": {"a": 16.196, "b": 6.315, "c": 7.867, "beta": 96.9}, "sites": [["Y", "4e", 0, 0.1067, 0.25], ["Y", "8f", 0.0926, 0.3773, 0.92], ["Y", "8f", 0.2218, 0.0687, 0.3255], ["Ga", "8f", 0.1058, 0.1926, 0.5792]], "relaxed_in": "r²SCAN", "starting_structure": "a calculated one from the Alexandria database"}, "ground_state": {"method": "r²SCAN", "program": "our DFT code", "energy_above_hull_meV_per_atom": 24, "magnetic_order": "ferromagnetic"}, "notes_on_the_results": {"notes": ["Within 1.5 eV of the Fermi level the density of states, per eV and atom and averaged over about 0.1 eV, is highest (1.71) at −0.80 eV. It stays above half of that from −1.18 to −0.38 eV. Within 1.5 eV of the Fermi level it is lowest (0.43) at −0.05 eV."]}, "run_times": {"this_property": ["Our DFT code, r²SCAN single point with density of states (14 atoms, 180 k-points, 1,089-point k-mesh for the density of states, spin-polarised): 3.7 min on 16 vCPUs (AMD EPYC)."]}}